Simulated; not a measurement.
{"formula": "Ca", "space_group": "Fm-3m", "property": "the elastic constants, and the bulk, shear and Young's moduli", "method": {"name": "small strains, starting from the crystal as relaxed in RPBE", "program": "our DFT code", "run_in": "RPBE", "as_run": ["Our DFT code strained the relaxed crystal, in RPBE."], "in_general": "The cell is strained slightly along each independent direction, its atoms are relaxed, and the elastic constants are read from the stresses, in the ground state's own method and magnetic order. The moduli are Hill's means for a dense polycrystal at 0 K. They say how a perfect crystal gives at first, and nothing of when it yields or breaks. Our DFT code, VASP or ABINIT gives the forces and stresses, and our own scripts fit the constants to them. Outside our DFT code they also relax the atoms, and they correct VASP's stress for its cutoff."}, "notes": ["Our DFT code strained the relaxed crystal, in RPBE."], "caution": "Some of these results are doubtful; see the notes after them.", "values": {"bulk_modulus_in_GPa": 16, "shear_modulus_in_GPa": 8, "Young's_modulus_in_GPa": 21}, "structure": {"cell": {"a": 5.622}, "sites": [["Ca", "4a", 0, 0, 0]], "relaxed_in": "RPBE", "starting_structure": "a measured one from the Crystallography Open Database"}, "notes_on_the_results": {"notes": ["Elastic constants in GPa (atoms relaxed under strains of about 2%): C₁₁ = 21.0, C₁₂ = 13.5, C₄₄ = 13.9.", "A polycrystal, by Hill's mean: bulk modulus 16.0 GPa, shear modulus 8.3 GPa, Young's modulus 21.2 GPa, Poisson's ratio 0.28. The crystal is so anisotropic that the mean is only a rough guide, since Reuss's and Voigt's bounds put the shear modulus between 6.7 and 9.9 GPa."]}, "run_times": {"this_calculation": ["Our DFT code, RPBE relaxation in a fixed cell for the elastic constants, 2 runs (1 atom, 21×21×21 k-mesh, 1 step): 4 to 5 s each on 4 vCPUs (AMD EPYC)."]}}